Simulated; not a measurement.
{"material": "PtGe on InGaAs₂(001)", "family": "semiconductors under one contact", "design": {"semiconductor": "InGaAs2", "face": "(001)", "contact": "PtGe"}, "name": "PtGe on InGaAs₂(001)", "semiconductor": "InGaAs2", "semiconductor_face": "(001)", "contact": "PtGe", "contact_structure": "MnP type", "contact_space_group": "Pnma", "spin": "none, so any magnetic order is left out", "terminating_element": null, "segregated_element": null, "method": "Periodic cells of alternating semiconductor and contact, each with two interfaces and its own orientation of the contact, which takes the strain. The learned potential PET-MAD chose each cell's endings and arrangement. Our DFT code then relaxed all but the semiconductor's middle in r²SCAN (PAW, 480 eV). A barrier joins r²SCAN's Fermi level to the bulk's HSE06 band edges through the electrostatic potential in that middle, with spin–orbit coupling in the valence edge. It and the interface energy are means of the cell's two interfaces. The interface energy is against the bulk semiconductor and the strained contact, whose strain energy is the learned potential's, at the chemical potentials given, which are in the middle of any range that is left free, and against the pure element for any added atoms. That with no reservoir has each cell at the potentials that favour it least, of those that the two crystals allow with the difference between the two mixed elements held as given. A relaxation has settled once its forces are under 0.12 eV/Å and the next step promises under 0.03 eV, or once they are under 0.35 eV/Å and two steps have gained under 0.03 eV.", "check_against_measurements": {"summary": "The calculated electron barriers were compared with 84 published values, for cleanly laid metals and a few silicides on 16 semiconductors, and their difference between two semiconductors under one contact was 0.42 eV off (root mean square), or 0.38 eV without two partly finished cases. Diamond, SiC, GaN and ZnO were then set aside, as their barriers had been 0.6 to 1.2 eV off in separate checks of changing the contact, and on the other eleven it was 0.30 eV off, against 0.58 eV for predicting none, with barriers that were 0.16 eV too low on average, and nearly 0.4 eV on ZnS, ZnTe and CdTe. The difference between two contacts on one III–V crystal was worse than predicting none, and so was that between two nitrides or other such compounds on Si or Ge. On Ge, counting a later comparison, six of the seven contacts that were calculated under 0.35 eV measure 0.49 to 0.60. The ordered alloys, InAs, GaSb, AlSb, AlP, BP, BAs, BeTe, CdSe, the polar faces of CdS, compound contacts on any of these but Si and Ge, hole barriers, interface energies and the effect of changing the face are unchecked.", "properties": {"electron barrier": {"bar": "missed, with an error in a change of 0.42 eV, against a bar of 0.40 and 1.50 for predicting no change, once two partly finished cases are counted", "least_change_taken_as_resolved": "0.45 eV"}}, "failed": {"a barrier's change between two contacts on one III–V crystal": "an error in a change of 0.22 eV, against a bar of 0.40 and 0.17 for predicting no change", "a barrier's change between two nitrides or other such compounds on Si or Ge": "an error in a change of 0.36 eV, against a bar of 0.40 and 0.26 for predicting no change"}}, "notes": ["arsenic's chemical potential is against its layers as r²SCAN relaxed them, which lie much further apart than in grey arsenic", "every interface is clean and at 0 K; the search lets the outer 3 to 4 Å of each crystal mix, which for a reactive metal can take up most or all of the contact, as that may be only 11 Å thick", "the search is short and can miss the lowest arrangement, and the barriers have no image lowering or band bending", "the k-mesh is shifted to leave out the zone's centre, so states at a band's very edge aren't sampled; a negative barrier means that the Fermi level lies in the band, and its size is rough", "VASP supplied the band edges' small steps from the k-mesh to the true extrema, and the spin–orbit shift", "the two mixed elements' chemical potentials differ as the energies of formation of InAs and GaAs do, or as nearly as the contact allows", "InGaAs₂ is an ordered crystal, which stands for the alloy with equal parts"], "caution": "Some of these results are doubtful; see the notes after them.", "electron_barrier_eV": 0.12, "hole_barrier_eV": 0.4, "hse06_band_gap_eV": 0.52, "interface_energy_J_per_m2": 0.72, "interface_energy_with_no_reservoir_J_per_m2": 1.2, "values_are": "means over the cells", "cells_without_a_result": 0, "barrier_standard_error_eV": 0.07, "barrier_standard_error_is": "from the 0.14 eV by which such a contact's cells usually scatter", "chemical_potentials_against_the_elements_eV": {"In": -0.36, "Ga": -0.49, "As": -0.36, "Pt": -0.47, "Ge": -0.47}, "cells": [{"contact_face": "(100)", "contact_strains_percent": [5.5, -4.1], "area_angstrom2": 69.0, "formula": "As32Ga17Ge30In23Pt36", "electron_barrier_eV": -0.05, "hole_barrier_eV": 0.57, "interface_energy_J_per_m2": 0.71, "k_mesh": [4, 2, 1], "largest_force_eV_per_angstrom": 0.047, "relaxation_settled": true, "thickest_mixed_layer_angstrom": 0.0, "contact_atoms": 66, "contact_atoms_over_3.6_angstrom_from_the_semiconductors": 45, "structure_from_the_learned_potential": {"lattice_angstrom": [[4.154, 4.154, 0.0], [-8.308, 8.308, 0.0], [3.204, 0.764, 42.29]], "species": ["Pt", "Pt", "Pt", "Pt", "Pt", "Pt", "Ge", "Ge", "Ge", "Ge", "Ge", "Ge", "Pt", "Pt", "Pt", "Pt", "Pt", "Pt", "Ga", "In", "In", "In", "In", "In", "As", "As", "As", "As", "Ga", "Ga", "Ga", "Ga", "As", "As", "As", "As", "In", "In", "In", "In", "As", "As", "As", "As", "Ga", "Ga", "Ga", "Ga", "As", "As", "As", "As", "In", "In", "In", "In", "As", "As", "As", "As", "Ga", "Ga", "Ga", "Ga", "As", "As", "As", "As", "In", "In", "In", "In", "As", "As", "As", "As", "Ga", "Ga", "Ga", "Ga", "As", "As", "As", "As", "In", "In", "In", "In", "In", "In", "Pt", "Pt", "Pt", "Pt", "Pt", "Pt", "Ge", "Ge", "Ge", "Ge", "Ge", "Ge", "Pt", "Pt", "Pt", "Pt", "Pt", "Pt", "Ge", "Ge", "Ge", "Ge", "Ge", "Ge", "Pt", "Pt", "Pt", "Pt", "Pt", "Pt", "Ge", "Ge", "Ge", "Ge", "Ge", "Ge", "Pt", "Pt", "Pt", "Pt", "Pt", "Pt", "Ge", "Ge", "Ge", "Ge", "Ge", "Ge"], "cartesian_positions_angstrom": [[-0.274, 6.275, -15.343], [-1.419, 2.389, -15.322], [2.502, 3.531, -15.181], [-4.265, 5.172, -15.268], [-3.032, 9.064, -15.152], [-6.987, 7.887, -15.071], [-2.042, 4.682, -14.244], [0.82, 1.899, -14.074], [-4.743, 7.483, -13.994], [1.48, 5.483, -13.418], [-1.274, 8.301, -13.254], [-3.951, 10.934, -13.09], [-1.0, 2.979, -12.546], [-0.805, 5.979, -12.541], [-3.758, 5.758, -12.414], [2.063, 3.273, -12.327], [-6.54, 8.542, -12.219], [-3.458, 8.667, -12.187], [-0.528, 0.869, -11.248], [-3.193, 3.466, -11.057], [-6.08, 6.298, -10.679], [0.257, 4.263, -10.559], [-2.369, 6.858, -10.327], [-5.946, 10.007, -10.094], [-0.038, 1.89, -8.826], [-0.108, 6.401, -8.805], [-3.876, 10.363, -8.641], [-4.283, 6.295, -8.637], [0.002, 8.408, -7.253], [-4.155, 8.334, -7.25], [0.02, -0.06, -7.281], [-0.017, 4.088, -7.374], [-2.07, 8.291, -5.903], [-6.232, 8.324, -5.893], [2.054, 4.149, -5.977], [-2.056, 4.157, -5.959], [-2.077, 6.231, -4.323], [-6.231, 6.231, -4.323], [2.077, 2.077, -4.323], [2.077, 6.231, -4.323], [0.0, 6.231, -2.726], [-4.154, 6.231, -2.726], [-4.154, 10.385, -2.726], [0.0, 2.077, -2.726], [0.0, 8.308, -1.363], [-4.154, 8.308, -1.363], [0.0, 0.0, -1.363], [0.0, 4.154, -1.363], [-2.077, 8.308, 0.0], [-6.231, 8.308, 0.0], [2.077, 4.154, 0.0], [-2.077, 4.154, 0.0], [-2.077, 6.231, 1.597], [-6.231, 6.231, 1.597], [2.077, 2.077, 1.597], [2.077, 6.231, 1.597], [0.0, 6.231, 3.195], [-4.154, 6.231, 3.195], [-4.154, 10.385, 3.195], [0.0, 2.077, 3.195], [0.0, 8.308, 4.557], [-4.154, 8.308, 4.557], [0.0, 0.0, 4.557], [0.0, 4.154, 4.557], [-2.069, 8.298, 5.927], [-6.239, 8.311, 5.921], [2.073, 4.17, 5.934], [-2.072, 4.128, 5.932], [2.055, 2.088, 7.506], [-2.086, 10.387, 7.506], [-2.049, 6.207, 7.51], [2.068, 6.227, 7.565], [-4.138, 6.229, 9.067], [-4.184, 10.376, 9.092], [0.008, 2.069, 9.177], [-0.008, 6.204, 9.192], [-4.14, 8.29, 10.442], [-0.087, 8.341, 10.459], [-8.22, 8.271, 10.474], [-0.009, 4.126, 10.564], [-6.173, 8.132, 11.852], [-2.116, 8.572, 11.858], [-2.217, 4.234, 11.923], [2.234, 4.01, 12.031], [-2.559, 6.559, 13.386], [-5.66, 10.032, 13.564], [0.019, 4.296, 13.812], [-6.245, 6.34, 13.921], [-3.4, 3.491, 14.272], [-0.759, 0.878, 14.315], [-3.852, 8.915, 15.42], [-4.036, 5.891, 15.494], [-1.016, 6.076, 15.626], [-6.772, 8.622, 15.653], [1.76, 3.253, 15.784], [-1.229, 3.05, 15.835], [-1.596, 8.414, 16.361], [-4.228, 11.096, 16.498], [1.242, 5.533, 16.685], [-5.054, 7.638, 17.24], [-2.358, 4.856, 17.348], [0.462, 2.018, 17.497], [-4.66, 5.392, 18.339], [-3.474, 9.336, 18.394], [-0.711, 6.562, 18.45], [-7.371, 8.104, 18.511], [-1.841, 2.635, 18.588], [2.039, 3.784, 18.591], [-2.945, 7.054, 19.397], [-5.653, 9.772, 19.487], [-0.178, 4.298, 19.52], [-2.102, 10.367, 20.229], [3.466, 4.83, 20.33], [0.622, 7.632, 20.272], [-3.925, 5.698, 21.244], [-6.672, 8.418, 21.328], [-1.161, 2.885, 21.352], [-3.714, 8.64, 21.345], [1.866, 3.093, 21.388], [-0.953, 5.886, 21.361], [-1.504, 8.243, 22.353], [-4.226, 10.938, 22.379], [1.254, 5.444, 22.367], [-5.078, 7.667, 23.198], [0.438, 2.112, 23.185], [-2.383, 4.943, 23.173], [-4.68, 5.458, 24.199], [-7.433, 8.215, 24.186], [-1.916, 2.728, 24.153], [-3.462, 9.39, 24.306], [2.039, 3.847, 24.196], [-0.742, 6.646, 24.211], [-2.949, 7.059, 25.317], [-5.68, 9.776, 25.283], [-0.173, 4.312, 25.212], [-2.11, 10.368, 26.157], [3.448, 4.82, 26.036], [0.613, 7.648, 26.062]]}, "structure_relaxed_in_r2scan": {"lattice_angstrom": [[4.154, 4.154, 0.0], [-8.308, 8.308, 0.0], [3.093, 0.838, 42.184]], "species": ["Pt", "Pt", "Pt", "Pt", "Pt", "Pt", "Ge", "Ge", "Ge", "Ge", "Ge", "Ge", "Pt", "Pt", "Pt", "Pt", "Pt", "Pt", "Ga", "In", "In", "In", "In", "In", "As", "As", "As", "As", "Ga", "Ga", "Ga", "Ga", "As", "As", "As", "As", "In", "In", "In", "In", "As", "As", "As", "As", "Ga", "Ga", "Ga", "Ga", "As", "As", "As", "As", "In", "In", "In", "In", "As", "As", "As", "As", "Ga", "Ga", "Ga", "Ga", "As", "As", "As", "As", "In", "In", "In", "In", "As", "As", "As", "As", "Ga", "Ga", "Ga", "Ga", "As", "As", "As", "As", "In", "In", "In", "In", "In", "In", "Pt", "Pt", "Pt", "Pt", "Pt", "Pt", "Ge", "Ge", "Ge", "Ge", "Ge", "Ge", "Pt", "Pt", "Pt", "Pt", "Pt", "Pt", "Ge", "Ge", "Ge", "Ge", "Ge", "Ge", "Pt", "Pt", "Pt", "Pt", "Pt", "Pt", "Ge", "Ge", "Ge", "Ge", "Ge", "Ge", "Pt", "Pt", "Pt", "Pt", "Pt", "Pt", "Ge", "Ge", "Ge", "Ge", "Ge", "Ge"], "cartesian_positions_angstrom": [[-0.351, 6.468, -15.306], [-1.458, 2.513, -15.305], [2.449, 3.687, -15.192], [-4.287, 5.296, -15.216], [-3.092, 9.204, -15.124], [-7.003, 7.997, -15.033], [-2.013, 4.698, -14.252], [0.858, 1.945, -14.108], [-4.74, 7.499, -13.965], [1.613, 5.442, -13.413], [-1.076, 8.173, -13.27], [-3.855, 10.846, -13.146], [-0.868, 2.892, -12.517], [-0.653, 5.84, -12.557], [-3.617, 5.696, -12.447], [2.194, 3.188, -12.366], [-6.478, 8.462, -12.166], [-3.25, 8.586, -12.28], [-0.481, 0.769, -11.254], [-3.065, 3.428, -11.089], [-6.157, 6.243, -10.612], [0.424, 4.221, -10.578], [-2.353, 6.842, -10.339], [-5.99, 9.987, -10.056], [-0.08, 1.886, -8.792], [-0.073, 6.418, -8.881], [-3.912, 10.355, -8.596], [-4.289, 6.288, -8.642], [-0.032, 8.39, -7.275], [-4.183, 8.315, -7.245], [-0.001, -0.061, -7.256], [-0.065, 4.03, -7.361], [-2.091, 8.291, -5.904], [-6.248, 8.319, -5.88], [2.022, 4.153, -5.969], [-2.099, 4.162, -5.951], [-2.077, 6.231, -4.323], [-6.231, 6.231, -4.323], [2.077, 2.077, -4.323], [2.077, 6.231, -4.323], [0.0, 6.231, -2.726], [-4.154, 6.231, -2.726], [-4.154, 10.385, -2.726], [0.0, 2.077, -2.726], [0.0, 8.308, -1.363], [-4.154, 8.308, -1.363], [0.0, 0.0, -1.363], [0.0, 4.154, -1.363], [-2.077, 8.308, 0.0], [-6.231, 8.308, 0.0], [2.077, 4.154, 0.0], [-2.077, 4.154, 0.0], [-2.077, 6.231, 1.597], [-6.231, 6.231, 1.597], [2.077, 2.077, 1.597], [2.077, 6.231, 1.597], [0.0, 6.231, 3.195], [-4.154, 6.231, 3.195], [-4.154, 10.385, 3.195], [0.0, 2.077, 3.195], [0.0, 8.308, 4.557], [-4.154, 8.308, 4.557], [0.0, 0.0, 4.557], [0.0, 4.154, 4.557], [-2.069, 8.28, 5.925], [-6.239, 8.299, 5.914], [2.074, 4.158, 5.925], [-2.072, 4.109, 5.928], [2.069, 2.072, 7.506], [-2.091, 10.371, 7.508], [-2.046, 6.181, 7.518], [2.079, 6.204, 7.576], [-4.144, 6.195, 9.06], [-4.178, 10.34, 9.099], [0.027, 2.019, 9.172], [-0.0, 6.157, 9.196], [-4.151, 8.246, 10.451], [-0.091, 8.302, 10.454], [-8.238, 8.229, 10.5], [-0.03, 4.058, 10.579], [-6.18, 8.11, 11.852], [-2.125, 8.539, 11.84], [-2.225, 4.175, 11.911], [2.251, 4.01, 12.094], [-2.552, 6.488, 13.345], [-5.689, 10.018, 13.587], [-0.016, 4.431, 13.866], [-6.316, 6.294, 13.891], [-3.478, 3.513, 14.276], [-0.801, 0.95, 14.356], [-3.941, 9.083, 15.533], [-4.104, 5.934, 15.433], [-1.095, 6.186, 15.691], [-6.824, 8.695, 15.679], [1.631, 3.359, 15.817], [-1.307, 3.126, 15.823], [-1.669, 8.494, 16.395], [-4.35, 11.249, 16.535], [1.206, 5.627, 16.69], [-5.016, 7.594, 17.245], [-2.279, 4.838, 17.406], [0.492, 1.99, 17.517], [-4.522, 5.301, 18.303], [-3.303, 9.217, 18.392], [-0.52, 6.441, 18.494], [-7.215, 8.024, 18.469], [-1.691, 2.529, 18.59], [2.255, 3.657, 18.572], [-2.84, 7.006, 19.41], [-5.554, 9.72, 19.467], [-0.052, 4.248, 19.551], [-2.174, 10.504, 20.213], [3.375, 5.004, 20.323], [0.559, 7.818, 20.234], [-4.116, 5.937, 21.228], [-6.864, 8.668, 21.29], [-1.393, 3.162, 21.343], [-3.897, 8.879, 21.282], [1.63, 3.381, 21.339], [-1.155, 6.153, 21.303], [-1.624, 8.379, 22.354], [-4.354, 11.08, 22.364], [1.109, 5.596, 22.355], [-4.996, 7.597, 23.109], [0.539, 2.016, 23.106], [-2.295, 4.859, 23.103], [-4.497, 5.322, 24.183], [-7.22, 8.067, 24.169], [-1.681, 2.537, 24.118], [-3.287, 9.259, 24.234], [2.251, 3.672, 24.12], [-0.558, 6.505, 24.162], [-2.878, 7.045, 25.249], [-5.56, 9.778, 25.239], [-0.058, 4.28, 25.14], [-2.21, 10.521, 26.053], [3.349, 5.001, 25.916], [0.495, 7.799, 25.992]]}}, {"contact_face": "(010)", "contact_strains_percent": [1.8, -4.1], "area_angstrom2": 69.0, "formula": "As32Ga17Ge31In20Pt32", "electron_barrier_eV": 0.24, "hole_barrier_eV": 0.28, "interface_energy_J_per_m2": 0.77, "k_mesh": [4, 4, 1], "largest_force_eV_per_angstrom": 0.075, "relaxation_settled": true, "thickest_mixed_layer_angstrom": 0.1, "contact_atoms": 63, "contact_atoms_over_3.6_angstrom_from_the_semiconductors": 43, "structure_from_the_learned_potential": {"lattice_angstrom": [[8.308, 0.0, 0.0], [0.0, 8.308, 0.0], [-2.069, -2.237, 40.937]], "species": ["Pt", "Pt", "Ge", "Ge", "Ge", "Ge", "Pt", "Pt", "Pt", "Pt", "Pt", "Pt", "Ge", "Ge", "Ge", "Ge", "In", "In", "In", "In", "As", "As", "As", "As", "Ga", "Ga", "Ga", "Ga", "As", "As", "As", "As", "In", "In", "In", "In", "As", "As", "As", "As", "Ga", "Ga", "Ga", "Ga", "As", "As", "As", "As", "In", "In", "In", "In", "As", "As", "As", "As", "Ga", "Ga", "Ga", "Ga", "As", "As", "As", "As", "In", "In", "In", "In", "As", "As", "As", "As", "Ga", "Ga", "Ga", "Ga", "As", "As", "As", "As", "In", "In", "In", "In", "Ge", "Ge", "Ge", "Ga", "Pt", "Pt", "Pt", "Pt", "Pt", "Pt", "Ge", "Ge", "Ge", "Pt", "Ge", "Pt", "Pt", "Pt", "Ge", "Ge", "Ge", "Ge", "Pt", "Pt", "Pt", "Pt", "Ge", "Ge", "Ge", "Ge", "Pt", "Pt", "Pt", "Pt", "Ge", "Ge", "Ge", "Ge", "Pt", "Pt", "Pt", "Pt", "Ge", "Ge", "Ge", "Ge", "Pt", "Pt"], "cartesian_positions_angstrom": [[2.006, 8.254, -14.243], [6.16, 4.1, -14.243], [2.875, 2.357, -14.194], [7.03, 6.511, -14.194], [2.178, 5.778, -14.082], [6.332, 1.625, -14.081], [4.562, 6.666, -13.961], [0.408, 2.512, -13.961], [0.408, 6.494, -12.453], [4.562, 2.34, -12.452], [6.295, 8.279, -12.192], [2.141, 4.125, -12.192], [0.467, 0.68, -12.154], [4.621, 4.834, -12.154], [3.696, 8.231, -12.104], [7.85, 4.077, -12.104], [2.109, 2.15, -10.352], [6.263, 6.304, -10.352], [2.185, 6.209, -10.333], [6.339, 2.054, -10.333], [4.194, 2.075, -8.691], [8.348, 6.229, -8.691], [8.352, 2.091, -8.627], [4.198, 6.245, -8.627], [0.0, -0.01, -7.299], [8.309, 4.176, -7.283], [4.155, 0.022, -7.283], [4.155, 4.144, -7.299], [6.237, 8.308, -5.922], [6.23, 4.155, -5.923], [2.076, 0.001, -5.923], [2.083, 4.154, -5.923], [6.231, 6.231, -4.323], [6.231, 2.077, -4.323], [2.077, 6.231, -4.323], [2.077, 2.077, -4.323], [0.0, 6.231, -2.726], [8.308, 2.077, -2.726], [4.154, 6.231, -2.726], [4.154, 2.077, -2.726], [0.0, 0.0, -1.363], [8.308, 4.154, -1.363], [4.154, 0.0, -1.363], [4.154, 4.154, -1.363], [6.231, 8.308, 0.0], [6.231, 4.154, 0.0], [2.077, 0.0, 0.0], [2.077, 4.154, 0.0], [6.231, 6.231, 1.597], [6.231, 2.077, 1.597], [2.077, 6.231, 1.597], [2.077, 2.077, 1.597], [0.0, 6.231, 3.195], [8.308, 2.077, 3.195], [4.154, 6.231, 3.195], [4.154, 2.077, 3.195], [0.0, 0.0, 4.557], [8.308, 4.154, 4.557], [4.154, 0.0, 4.557], [4.154, 4.154, 4.557], [6.231, 8.302, 5.925], [6.233, 4.146, 5.922], [2.076, -0.004, 5.925], [2.077, 4.151, 5.925], [6.227, 6.222, 7.522], [2.069, 2.074, 7.524], [6.23, 2.072, 7.524], [2.073, 6.228, 7.527], [4.151, 2.068, 9.119], [4.153, 6.215, 9.125], [8.302, 6.22, 9.126], [8.304, 2.071, 9.13], [4.175, 8.297, 10.481], [0.008, 8.296, 10.49], [4.131, 4.136, 10.494], [8.298, 4.147, 10.501], [2.098, 0.002, 11.843], [6.204, 4.187, 11.866], [6.246, 0.033, 11.866], [2.064, 4.141, 11.881], [2.073, 6.264, 13.526], [6.19, 2.136, 13.542], [6.261, 6.295, 13.549], [2.148, 2.065, 13.558], [8.18, 3.557, 15.264], [4.092, 7.662, 15.29], [0.692, 0.341, 15.338], [4.836, 4.465, 15.388], [8.272, 6.169, 15.376], [4.123, 1.97, 15.391], [2.298, 4.379, 15.588], [6.494, 0.262, 15.629], [2.517, 0.25, 17.151], [6.695, 4.431, 17.156], [1.624, 6.162, 17.25], [5.787, 2.052, 17.258], [2.369, 2.724, 17.362], [8.255, 1.856, 17.421], [6.505, 6.889, 17.386], [4.085, 6.02, 17.441], [2.527, 4.406, 19.339], [6.682, 0.26, 19.344], [4.249, 7.683, 19.281], [0.098, 3.514, 19.27], [0.86, 0.122, 19.112], [5.016, 4.288, 19.111], [4.118, 1.858, 19.088], [8.276, 6.007, 19.096], [4.076, 6.032, 21.248], [8.228, 1.875, 21.251], [2.348, 2.777, 21.191], [6.506, 6.931, 21.193], [5.759, 2.026, 21.031], [1.608, 6.175, 21.033], [2.491, 0.304, 20.967], [6.648, 4.455, 20.964], [2.529, 4.411, 23.156], [6.683, 0.255, 23.159], [4.255, 7.678, 23.086], [0.101, 3.523, 23.085], [0.855, 0.114, 22.93], [5.01, 4.269, 22.928], [4.112, 1.844, 22.868], [8.268, 5.996, 22.869], [4.081, 6.029, 25.028], [8.235, 1.875, 25.028], [2.358, 2.773, 25.004], [6.511, 6.926, 25.006], [5.75, 2.011, 24.848], [1.596, 6.165, 24.849], [2.49, 0.292, 24.778], [6.644, 4.446, 24.777]]}, "structure_relaxed_in_r2scan": {"lattice_angstrom": [[8.308, 0.0, 0.0], [0.0, 8.308, 0.0], [-2.05, -2.192, 40.856]], "species": ["Pt", "Pt", "Ge", "Ge", "Ge", "Ge", "Pt", "Pt", "Pt", "Pt", "Pt", "Pt", "Ge", "Ge", "Ge", "Ge", "In", "In", "In", "In", "As", "As", "As", "As", "Ga", "Ga", "Ga", "Ga", "As", "As", "As", "As", "In", "In", "In", "In", "As", "As", "As", "As", "Ga", "Ga", "Ga", "Ga", "As", "As", "As", "As", "In", "In", "In", "In", "As", "As", "As", "As", "Ga", "Ga", "Ga", "Ga", "As", "As", "As", "As", "In", "In", "In", "In", "As", "As", "As", "As", "Ga", "Ga", "Ga", "Ga", "As", "As", "As", "As", "In", "In", "In", "In", "Ge", "Ge", "Ge", "Ga", "Pt", "Pt", "Pt", "Pt", "Pt", "Pt", "Ge", "Ge", "Ge", "Pt", "Ge", "Pt", "Pt", "Pt", "Ge", "Ge", "Ge", "Ge", "Pt", "Pt", "Pt", "Pt", "Ge", "Ge", "Ge", "Ge", "Pt", "Pt", "Pt", "Pt", "Ge", "Ge", "Ge", "Ge", "Pt", "Pt", "Pt", "Pt", "Ge", "Ge", "Ge", "Ge", "Pt", "Pt"], "cartesian_positions_angstrom": [[1.958, 8.234, -14.162], [6.111, 4.081, -14.164], [2.818, 2.337, -14.17], [6.972, 6.49, -14.166], [2.137, 5.762, -14.111], [6.289, 1.611, -14.112], [4.519, 6.65, -14.042], [0.364, 2.498, -14.04], [0.344, 6.468, -12.442], [4.496, 2.313, -12.444], [6.261, 8.27, -12.24], [2.11, 4.112, -12.242], [0.453, 0.678, -12.158], [4.605, 4.833, -12.16], [3.684, 8.197, -12.084], [7.836, 4.043, -12.085], [2.117, 2.124, -10.373], [6.272, 6.277, -10.376], [2.209, 6.175, -10.34], [6.367, 2.022, -10.341], [4.209, 2.095, -8.705], [8.361, 6.248, -8.704], [8.374, 2.1, -8.63], [4.219, 6.255, -8.632], [0.023, -0.002, -7.299], [8.327, 4.184, -7.29], [4.174, 0.031, -7.291], [4.178, 4.153, -7.3], [6.252, 8.31, -5.924], [6.247, 4.161, -5.921], [2.094, 0.007, -5.921], [2.098, 4.156, -5.924], [6.231, 6.231, -4.323], [6.231, 2.077, -4.323], [2.077, 6.231, -4.323], [2.077, 2.077, -4.323], [0.0, 6.231, -2.726], [8.308, 2.077, -2.726], [4.154, 6.231, -2.726], [4.154, 2.077, -2.726], [0.0, 0.0, -1.363], [8.308, 4.154, -1.363], [4.154, 0.0, -1.363], [4.154, 4.154, -1.363], [6.231, 8.308, 0.0], [6.231, 4.154, 0.0], [2.077, 0.0, 0.0], [2.077, 4.154, 0.0], [6.231, 6.231, 1.597], [6.231, 2.077, 1.597], [2.077, 6.231, 1.597], [2.077, 2.077, 1.597], [0.0, 6.231, 3.195], [8.308, 2.077, 3.195], [4.154, 6.231, 3.195], [4.154, 2.077, 3.195], [0.0, 0.0, 4.557], [8.308, 4.154, 4.557], [4.154, 0.0, 4.557], [4.154, 4.154, 4.557], [6.233, 8.309, 5.929], [6.234, 4.15, 5.926], [2.077, 0.002, 5.927], [2.079, 4.159, 5.93], [6.238, 6.226, 7.525], [2.08, 2.08, 7.528], [6.235, 2.078, 7.535], [2.08, 6.237, 7.536], [4.156, 2.079, 9.131], [4.166, 6.23, 9.127], [8.309, 6.236, 9.135], [8.317, 2.081, 9.135], [4.193, 8.306, 10.5], [0.021, 8.313, 10.509], [4.14, 4.157, 10.502], [8.307, 4.16, 10.507], [2.119, 0.016, 11.864], [6.216, 4.198, 11.867], [6.266, 0.038, 11.899], [2.073, 4.15, 11.889], [2.004, 6.267, 13.537], [6.181, 2.157, 13.563], [6.239, 6.284, 13.589], [2.137, 2.078, 13.593], [8.18, 3.547, 15.313], [4.122, 7.681, 15.318], [0.723, 0.348, 15.374], [4.828, 4.453, 15.422], [8.267, 6.158, 15.443], [4.14, 1.943, 15.428], [2.298, 4.362, 15.629], [6.521, 0.246, 15.677], [2.53, 0.228, 17.235], [6.655, 4.417, 17.234], [1.623, 6.148, 17.305], [5.78, 2.032, 17.319], [2.366, 2.687, 17.364], [8.248, 1.848, 17.396], [6.509, 6.866, 17.4], [4.085, 6.009, 17.412], [2.499, 4.401, 19.276], [6.66, 0.265, 19.293], [4.227, 7.695, 19.238], [0.072, 3.525, 19.23], [0.836, 0.126, 19.15], [4.986, 4.293, 19.162], [4.112, 1.865, 19.166], [8.27, 6.005, 19.16], [4.102, 6.03, 21.158], [8.252, 1.874, 21.17], [2.363, 2.748, 21.122], [6.524, 6.902, 21.121], [5.77, 2.005, 21.073], [1.619, 6.149, 21.07], [2.483, 0.27, 21.031], [6.646, 4.426, 21.034], [2.501, 4.419, 23.036], [6.65, 0.256, 23.042], [4.225, 7.705, 23.002], [0.072, 3.554, 23.002], [0.823, 0.139, 22.958], [4.983, 4.293, 22.955], [4.102, 1.875, 22.923], [8.258, 6.029, 22.924], [4.088, 6.043, 24.898], [8.242, 1.89, 24.892], [2.361, 2.759, 24.902], [6.514, 6.91, 24.909], [5.757, 1.998, 24.855], [1.604, 6.153, 24.856], [2.487, 0.273, 24.801], [6.64, 4.426, 24.806]]}}, {"contact_face": "(001)", "contact_strains_percent": [0.0, -3.5], "area_angstrom2": 103.5, "formula": "As52Ga24Ge50In32Pt60", "electron_barrier_eV": 0.18, "hole_barrier_eV": 0.34, "interface_energy_J_per_m2": 0.71, "rough_electron_barriers_at_the_semiconductors_upper_and_lower_faces_from_the_field_in_its_middle_eV": [0.23, 0.12], "k_mesh": [4, 2, 1], "largest_force_eV_per_angstrom": 0.072, "relaxation_settled": true, "thickest_mixed_layer_angstrom": 1.5, "contact_atoms": 110, "contact_atoms_over_3.6_angstrom_from_the_semiconductors": 80, "structure_from_the_learned_potential": {"lattice_angstrom": [[4.154, 8.308, 0.0], [-8.308, 8.308, 0.0], [-3.628, 0.989, 44.274]], "species": ["Pt", "Pt", "Pt", "Pt", "Pt", "Ge", "Ge", "Ge", "Ge", "Ge", "Ge", "Ge", "Ge", "Ge", "Ge", "Pt", "Pt", "Pt", "Pt", "Pt", "Pt", "Pt", "Pt", "Pt", "Pt", "As", "As", "In", "In", "As", "As", "In", "In", "In", "In", "As", "As", "As", "As", "As", "As", "In", "Ga", "Ga", "Ga", "Ga", "Ga", "Ga", "As", "As", "As", "As", "As", "As", "In", "In", "In", "In", "In", "In", "As", "As", "As", "As", "As", "As", "Ga", "Ga", "Ga", "Ga", "Ga", "Ga", "As", "As", "As", "As", "As", "As", "In", "In", "In", "In", "In", "In", "As", "As", "As", "As", "As", "As", "Ga", "Ga", "Ga", "Ga", "Ga", "Ga", "As", "As", "As", "As", "As", "As", "In", "In", "In", "In", "In", "In", "As", "As", "As", "As", "As", "As", "Ga", "Ga", "Ga", "Ga", "Ga", "Ga", "As", "As", "As", "As", "As", "As", "In", "In", "Pt", "In", "In", "In", "In", "In", "Pt", "Pt", "Pt", "Pt", "Pt", "Pt", "Pt", "Pt", "Pt", "Ge", "Ge", "Ge", "Ge", "Ge", "Ge", "Ge", "Ge", "Ge", "Ge", "Pt", "Pt", "Pt", "Pt", "Pt", "Pt", "Pt", "Pt", "Pt", "Pt", "Ge", "Ge", "Ge", "Ge", "Ge", "Ge", "Ge", "Ge", "Ge", "Ge", "Pt", "Pt", "Pt", "Pt", "Pt", "Pt", "Pt", "Pt", "Pt", "Pt", "Ge", "Ge", "Ge", "Ge", "Ge", "Ge", "Ge", "Ge", "Ge", "Ge", "Pt", "Pt", "Pt", "Pt", "Pt", "Pt", "Pt", "Pt", "Pt", "Pt", "Ge", "Ge", "Ge", "Ge", "Ge", "Ge", "Ge", "Ge", "Ge", "Ge", "Pt", "Pt", "Pt", "Pt", "Pt"], "cartesian_positions_angstrom": [[-4.626, 8.163, -15.89], [-1.946, 3.304, -15.934], [1.152, 4.886, -15.915], [-3.743, 14.85, -15.749], [-1.143, 9.894, -15.752], [-1.26, 5.757, -15.147], [-0.35, 12.349, -15.07], [-6.94, 8.85, -15.008], [2.106, 7.202, -14.946], [-3.466, 10.125, -14.762], [-6.277, 11.941, -13.964], [-3.029, 13.172, -13.876], [-1.25, 1.75, -14.053], [-4.112, 7.049, -13.71], [-0.736, 8.703, -13.514], [0.568, 10.852, -13.37], [-5.16, 14.172, -13.004], [-0.457, 4.095, -13.435], [-6.571, 7.212, -12.959], [-1.808, 6.48, -12.835], [-4.251, 11.327, -12.71], [-4.991, 4.881, -12.678], [1.682, 8.367, -12.707], [-7.363, 9.975, -12.786], [-2.935, 8.898, -12.287], [-2.609, 4.269, -11.846], [-4.433, 16.209, -11.583], [0.638, 6.164, -11.578], [-1.77, 11.025, -11.132], [-5.321, 9.015, -11.599], [0.255, 3.357, -11.042], [-5.272, 12.777, -10.592], [-6.068, 5.971, -10.38], [1.802, 10.043, -10.485], [-2.237, 7.019, -10.196], [-4.093, 14.349, -8.763], [-3.732, 10.435, -8.578], [-0.3, 1.967, -8.538], [0.026, 6.306, -8.863], [-0.22, 10.466, -8.841], [-4.183, 6.375, -8.603], [-6.17, 10.03, -9.289], [0.06, 12.495, -7.378], [-4.125, 8.395, -7.18], [-4.042, 12.433, -7.189], [-0.095, -0.167, -7.271], [-0.03, 4.228, -7.351], [-0.045, 8.343, -7.435], [-1.963, 12.473, -5.89], [-6.282, 8.304, -5.927], [2.086, 4.165, -5.961], [1.987, 8.29, -5.949], [-2.069, 4.166, -5.946], [-2.027, 8.301, -5.907], [-2.077, 10.385, -4.323], [-2.077, 14.54, -4.323], [-6.231, 10.385, -4.323], [2.077, 6.231, -4.323], [2.077, 10.385, -4.323], [-2.077, 6.231, -4.323], [0.0, 10.385, -2.726], [-4.154, 6.231, -2.726], [-4.154, 10.385, -2.726], [-4.154, 14.54, -2.726], [0.0, 2.077, -2.726], [0.0, 6.231, -2.726], [0.0, 12.462, -1.363], [-4.154, 8.308, -1.363], [-4.154, 12.462, -1.363], [0.0, 0.0, -1.363], [0.0, 4.154, -1.363], [0.0, 8.308, -1.363], [-2.077, 12.462, 0.0], [-6.231, 8.308, 0.0], [2.077, 4.154, 0.0], [2.077, 8.308, 0.0], [-2.077, 4.154, 0.0], [-2.077, 8.308, 0.0], [-2.077, 10.385, 1.597], [-2.077, 14.54, 1.597], [-6.231, 10.385, 1.597], [2.077, 6.231, 1.597], [2.077, 10.385, 1.597], [-2.077, 6.231, 1.597], [0.0, 10.385, 3.195], [-4.154, 6.231, 3.195], [-4.154, 10.385, 3.195], [-4.154, 14.54, 3.195], [0.0, 2.077, 3.195], [0.0, 6.231, 3.195], [0.0, 12.462, 4.557], [-4.154, 8.308, 4.557], [-4.154, 12.462, 4.557], [0.0, 0.0, 4.557], [0.0, 4.154, 4.557], [0.0, 8.308, 4.557], [-2.075, 12.455, 5.914], [-6.24, 8.312, 5.935], [2.071, 4.155, 5.917], [2.086, 8.309, 5.927], [-2.071, 4.142, 5.921], [-2.079, 8.297, 5.938], [-2.092, 14.524, 7.515], [2.058, 6.23, 7.517], [-2.106, 10.392, 7.524], [-2.062, 6.203, 7.531], [-2.043, 2.076, 7.534], [-6.234, 10.399, 7.529], [-4.158, 6.211, 9.083], [0.004, 10.293, 9.089], [-4.184, 14.488, 9.116], [-4.176, 10.468, 9.143], [0.022, 2.155, 9.171], [0.013, 6.218, 9.166], [-0.059, 12.372, 10.368], [4.128, 8.297, 10.361], [-4.106, 8.342, 10.389], [-0.074, 8.273, 10.552], [-4.249, 12.507, 10.651], [0.091, 4.221, 10.638], [-6.211, 8.189, 11.65], [2.118, 8.22, 11.8], [-2.176, 4.332, 11.784], [-2.084, 12.321, 11.813], [-2.165, 8.257, 11.97], [-6.248, 12.484, 12.285], [-5.42, 6.143, 13.124], [-1.486, 2.079, 13.122], [-2.703, 6.254, 13.261], [-6.004, 10.037, 13.438], [-2.36, 10.38, 13.654], [3.039, 6.972, 13.964], [-0.384, 5.815, 14.34], [-3.312, 4.144, 14.696], [0.169, 0.809, 15.056], [1.994, 4.77, 15.089], [-3.576, 8.087, 15.196], [-2.77, 15.008, 15.311], [-0.21, 10.024, 15.411], [-0.823, 3.333, 15.49], [-4.431, 10.811, 15.473], [-1.716, 12.374, 15.581], [1.016, 7.518, 15.897], [-6.846, 10.925, 16.227], [-1.418, 8.054, 16.331], [-4.025, 13.124, 16.248], [2.056, 9.723, 16.404], [-4.74, 6.318, 16.39], [-4.046, 9.239, 17.404], [1.705, 5.753, 17.439], [-7.542, 8.022, 17.347], [-1.552, 4.496, 17.499], [-0.822, 11.093, 17.55], [-3.292, 11.594, 18.337], [-0.72, 6.713, 18.362], [-3.935, 4.991, 18.403], [2.621, 8.28, 18.415], [-6.368, 10.027, 18.461], [0.501, 4.196, 19.034], [-1.924, 9.207, 18.861], [-4.326, 14.176, 18.581], [1.48, 10.836, 18.804], [-5.352, 7.424, 18.708], [-0.311, 1.837, 19.641], [-2.906, 6.943, 19.642], [-5.386, 11.984, 19.676], [0.463, 8.549, 19.661], [-2.041, 13.468, 19.594], [-0.247, 5.783, 20.755], [-2.722, 10.699, 20.711], [3.146, 7.23, 20.679], [-3.481, 4.005, 20.725], [-5.951, 8.985, 20.734], [-1.076, 3.39, 21.547], [-3.574, 8.402, 21.587], [2.131, 5.029, 21.612], [-0.308, 10.042, 21.512], [-2.778, 15.025, 21.495], [-2.39, 5.871, 22.082], [-4.834, 10.88, 22.112], [0.982, 7.558, 22.103], [-1.552, 12.533, 22.008], [0.107, 0.861, 22.022], [1.059, 3.138, 22.895], [-1.413, 8.19, 22.882], [-3.951, 13.204, 22.84], [1.881, 9.853, 22.823], [-4.784, 6.551, 22.833], [-1.581, 4.332, 23.92], [-4.077, 9.344, 23.965], [1.705, 5.983, 23.961], [-0.805, 11.018, 23.895], [-7.442, 7.717, 23.928], [-6.48, 10.004, 24.781], [-0.679, 6.656, 24.721], [-3.202, 11.661, 24.694], [2.607, 8.308, 24.704], [-3.99, 5.0, 24.619], [0.542, 4.152, 25.315], [-1.896, 9.189, 25.284], [-4.418, 14.152, 25.225], [1.375, 10.793, 25.191], [-5.272, 7.507, 25.232], [-0.394, 1.858, 26.072], [-2.868, 6.836, 25.989], [-5.343, 11.859, 26.12], [0.486, 8.464, 26.073], [-1.967, 13.458, 25.981], [-0.243, 5.738, 27.155], [-2.68, 10.734, 27.133], [3.073, 7.259, 27.14], [-3.418, 3.927, 27.102], [-5.986, 9.049, 27.178], [-0.982, 3.459, 28.006], [-3.559, 8.394, 27.768], [2.042, 4.957, 28.0], [-0.303, 9.998, 27.865], [-2.81, 15.0, 27.711]]}, "structure_relaxed_in_r2scan": {"lattice_angstrom": [[4.154, 8.308, 0.0], [-8.308, 8.308, 0.0], [-3.687, 0.927, 44.17]], "species": ["Pt", "Pt", "Pt", "Pt", "Pt", "Ge", "Ge", "Ge", "Ge", "Ge", "Ge", "Ge", "Ge", "Ge", "Ge", "Pt", "Pt", "Pt", "Pt", "Pt", "Pt", "Pt", "Pt", "Pt", "Pt", "As", "As", "In", "In", "As", "As", "In", "In", "In", "In", "As", "As", "As", "As", "As", "As", "In", "Ga", "Ga", "Ga", "Ga", "Ga", "Ga", "As", "As", "As", "As", "As", "As", "In", "In", "In", "In", "In", "In", "As", "As", "As", "As", "As", "As", "Ga", "Ga", "Ga", "Ga", "Ga", "Ga", "As", "As", "As", "As", "As", "As", "In", "In", "In", "In", "In", "In", "As", "As", "As", "As", "As", "As", "Ga", "Ga", "Ga", "Ga", "Ga", "Ga", "As", "As", "As", "As", "As", "As", "In", "In", "In", "In", "In", "In", "As", "As", "As", "As", "As", "As", "Ga", "Ga", "Ga", "Ga", "Ga", "Ga", "As", "As", "As", "As", "As", "As", "In", "In", "Pt", "In", "In", "In", "In", "In", "Pt", "Pt", "Pt", "Pt", "Pt", "Pt", "Pt", "Pt", "Pt", "Ge", "Ge", "Ge", "Ge", "Ge", "Ge", "Ge", "Ge", "Ge", "Ge", "Pt", "Pt", "Pt", "Pt", "Pt", "Pt", "Pt", "Pt", "Pt", "Pt", "Ge", "Ge", "Ge", "Ge", "Ge", "Ge", "Ge", "Ge", "Ge", "Ge", "Pt", "Pt", "Pt", "Pt", "Pt", "Pt", "Pt", "Pt", "Pt", "Pt", "Ge", "Ge", "Ge", "Ge", "Ge", "Ge", "Ge", "Ge", "Ge", "Ge", "Pt", "Pt", "Pt", "Pt", "Pt", "Pt", "Pt", "Pt", "Pt", "Pt", "Ge", "Ge", "Ge", "Ge", "Ge", "Ge", "Ge", "Ge", "Ge", "Ge", "Pt", "Pt", "Pt", "Pt", "Pt"], "cartesian_positions_angstrom": [[-4.577, 8.159, -15.823], [-1.923, 3.359, -15.89], [1.322, 4.971, -15.773], [-3.738, 14.852, -15.7], [-1.116, 9.87, -15.712], [-1.222, 5.822, -15.09], [-0.348, 12.423, -15.086], [-6.903, 8.88, -15.023], [2.074, 7.415, -14.949], [-3.489, 10.279, -14.934], [-6.192, 11.849, -13.993], [-3.024, 13.151, -13.901], [-1.214, 1.801, -14.074], [-4.066, 7.078, -13.66], [-0.758, 8.846, -13.368], [0.608, 10.932, -13.459], [-5.196, 14.262, -13.162], [-0.391, 4.131, -13.443], [-6.59, 7.216, -12.998], [-1.77, 6.504, -12.784], [-4.163, 11.236, -12.761], [-5.001, 4.895, -12.665], [1.688, 8.496, -12.636], [-7.335, 9.978, -12.782], [-2.882, 8.858, -12.094], [-2.673, 4.285, -11.832], [-4.438, 16.215, -11.587], [0.684, 6.238, -11.598], [-1.864, 11.078, -11.002], [-5.294, 8.929, -11.644], [0.266, 3.442, -11.088], [-5.205, 12.82, -10.755], [-6.092, 5.932, -10.381], [1.872, 10.052, -10.389], [-2.21, 6.893, -10.127], [-4.126, 14.346, -8.776], [-3.82, 10.408, -8.579], [-0.3, 1.939, -8.472], [0.068, 6.304, -8.836], [-0.212, 10.474, -8.817], [-4.215, 6.356, -8.578], [-6.234, 10.149, -9.464], [0.039, 12.482, -7.356], [-4.16, 8.388, -7.182], [-4.076, 12.425, -7.211], [-0.089, -0.186, -7.252], [-0.038, 4.227, -7.337], [-0.049, 8.348, -7.418], [-1.996, 12.47, -5.895], [-6.292, 8.294, -5.914], [2.072, 4.157, -5.954], [1.982, 8.29, -5.937], [-2.08, 4.169, -5.939], [-2.048, 8.302, -5.909], [-2.077, 10.385, -4.323], [-2.077, 14.54, -4.323], [-6.231, 10.385, -4.323], [2.077, 6.231, -4.323], [2.077, 10.385, -4.323], [-2.077, 6.231, -4.323], [0.0, 10.385, -2.726], [-4.154, 6.231, -2.726], [-4.154, 10.385, -2.726], [-4.154, 14.54, -2.726], [0.0, 2.077, -2.726], [0.0, 6.231, -2.726], [0.0, 12.462, -1.363], [-4.154, 8.308, -1.363], [-4.154, 12.462, -1.363], [0.0, 0.0, -1.363], [0.0, 4.154, -1.363], [0.0, 8.308, -1.363], [-2.077, 12.462, 0.0], [-6.231, 8.308, 0.0], [2.077, 4.154, 0.0], [2.077, 8.308, 0.0], [-2.077, 4.154, 0.0], [-2.077, 8.308, 0.0], [-2.077, 10.385, 1.597], [-2.077, 14.54, 1.597], [-6.231, 10.385, 1.597], [2.077, 6.231, 1.597], [2.077, 10.385, 1.597], [-2.077, 6.231, 1.597], [0.0, 10.385, 3.195], [-4.154, 6.231, 3.195], [-4.154, 10.385, 3.195], [-4.154, 14.54, 3.195], [0.0, 2.077, 3.195], [0.0, 6.231, 3.195], [0.0, 12.462, 4.557], [-4.154, 8.308, 4.557], [-4.154, 12.462, 4.557], [0.0, 0.0, 4.557], [0.0, 4.154, 4.557], [0.0, 8.308, 4.557], [-2.067, 12.475, 5.912], [-6.233, 8.334, 5.925], [2.077, 4.172, 5.916], [2.087, 8.327, 5.92], [-2.073, 4.16, 5.916], [-2.08, 8.314, 5.932], [-2.051, 14.557, 7.509], [2.077, 6.253, 7.518], [-2.072, 10.411, 7.524], [-2.069, 6.225, 7.531], [-2.03, 2.096, 7.531], [-6.209, 10.418, 7.535], [-4.143, 6.262, 9.12], [0.027, 10.333, 9.098], [-4.142, 14.541, 9.09], [-4.138, 10.502, 9.14], [0.038, 2.186, 9.157], [0.013, 6.28, 9.141], [-0.068, 12.415, 10.395], [4.192, 8.337, 10.367], [-4.039, 8.402, 10.444], [-0.058, 8.315, 10.569], [-4.187, 12.561, 10.607], [0.062, 4.278, 10.589], [-6.167, 8.293, 11.674], [2.162, 8.234, 11.779], [-2.162, 4.356, 11.776], [-2.07, 12.385, 11.868], [-2.084, 8.357, 12.028], [-6.228, 12.654, 12.153], [-5.454, 6.246, 13.196], [-1.512, 2.108, 13.077], [-2.704, 6.323, 13.268], [-5.997, 10.28, 13.346], [-2.391, 10.459, 13.783], [3.034, 6.888, 13.905], [-0.34, 5.611, 14.237], [-3.373, 4.215, 14.727], [0.279, 0.762, 14.921], [2.061, 4.796, 15.344], [-3.621, 8.091, 15.2], [-2.843, 14.964, 15.354], [-0.083, 9.942, 15.403], [-0.93, 3.222, 15.476], [-4.548, 10.804, 15.537], [-1.674, 12.314, 15.826], [0.934, 7.358, 15.841], [-6.976, 10.92, 16.243], [-1.445, 8.002, 16.255], [-3.995, 13.094, 16.388], [2.226, 9.426, 16.225], [-4.819, 6.382, 16.433], [-4.046, 9.223, 17.437], [1.672, 5.809, 17.602], [-7.514, 7.926, 17.418], [-1.571, 4.338, 17.552], [-0.717, 10.895, 17.592], [-3.253, 11.611, 18.316], [-0.808, 6.663, 18.274], [-3.999, 4.997, 18.308], [2.578, 8.274, 18.382], [-6.436, 9.984, 18.422], [0.506, 4.178, 19.119], [-1.966, 9.188, 18.959], [-4.366, 14.18, 18.82], [1.388, 10.852, 19.014], [-5.296, 7.483, 18.915], [-0.363, 1.797, 19.622], [-2.888, 6.829, 19.641], [-5.352, 11.858, 19.669], [0.427, 8.449, 19.645], [-2.02, 13.429, 19.606], [-0.276, 5.774, 20.757], [-2.745, 10.726, 20.732], [3.073, 7.317, 20.722], [-3.561, 4.079, 20.751], [-6.02, 9.042, 20.762], [-1.124, 3.31, 21.466], [-3.621, 8.329, 21.469], [2.178, 4.978, 21.512], [-0.315, 9.971, 21.442], [-2.8, 14.968, 21.4], [-2.376, 5.83, 22.151], [-4.836, 10.821, 22.175], [0.946, 7.48, 22.165], [-1.543, 12.488, 22.118], [0.111, 0.81, 22.1], [1.002, 3.186, 22.836], [-1.482, 8.223, 22.834], [-3.978, 13.222, 22.81], [1.824, 9.862, 22.794], [-4.829, 6.575, 22.8], [-1.577, 4.265, 23.888], [-4.051, 9.284, 23.93], [1.705, 5.901, 23.915], [-0.742, 10.945, 23.883], [-7.428, 7.623, 23.9], [-6.502, 10.01, 24.63], [-0.713, 6.674, 24.599], [-3.181, 11.682, 24.564], [2.574, 8.319, 24.566], [-4.017, 5.025, 24.544], [0.511, 4.149, 25.301], [-1.91, 9.214, 25.281], [-4.471, 14.155, 25.238], [1.392, 10.826, 25.253], [-5.284, 7.53, 25.235], [-0.353, 1.744, 25.961], [-2.84, 6.788, 25.936], [-5.296, 11.76, 26.01], [0.488, 8.411, 26.003], [-1.992, 13.436, 25.909], [-0.257, 5.704, 27.078], [-2.697, 10.737, 27.081], [3.006, 7.29, 27.064], [-3.483, 4.08, 27.024], [-6.018, 9.039, 27.117], [-1.082, 3.326, 27.74], [-3.596, 8.339, 27.646], [2.109, 4.925, 27.773], [-0.259, 10.004, 27.725], [-2.821, 14.983, 27.624]]}}, {"contact_face": "(001)", "contact_strains_percent": [1.8, -5.1], "area_angstrom2": 103.5, "formula": "As48Ga24Ge42In31Pt50", "electron_barrier_eV": 0.12, "hole_barrier_eV": 0.4, "interface_energy_J_per_m2": 0.71, "k_mesh": [4, 2, 1], "largest_force_eV_per_angstrom": 0.05, "relaxation_settled": true, "thickest_mixed_layer_angstrom": 0.0, "contact_atoms": 92, "contact_atoms_over_3.6_angstrom_from_the_semiconductors": 63, "structure_from_the_learned_potential": {"lattice_angstrom": [[4.154, 4.154, 0.0], [-12.462, 12.462, 0.0], [2.869, -2.948, 40.458]], "species": ["Ge", "Ge", "Ge", "Ge", "Ge", "Ge", "Ge", "Ge", "Ge", "Ge", "Pt", "Pt", "Pt", "Pt", "Pt", "Pt", "Pt", "Pt", "Pt", "Pt", "Ge", "Ge", "In", "In", "In", "In", "In", "In", "As", "As", "As", "As", "As", "As", "Ga", "Ga", "Ga", "Ga", "Ga", "Ga", "As", "As", "As", "As", "As", "As", "In", "In", "In", "In", "In", "In", "As", "As", "As", "As", "As", "As", "Ga", "Ga", "Ga", "Ga", "Ga", "Ga", "As", "As", "As", "As", "As", "As", "In", "In", "In", "In", "In", "In", "As", "As", "As", "As", "As", "As", "Ga", "Ga", "Ga", "Ga", "Ga", "Ga", "As", "As", "As", "As", "As", "As", "In", "In", "In", "In", "In", "In", "As", "As", "As", "As", "As", "As", "Ga", "Ga", "Ga", "Ga", "Ga", "Ga", "As", "As", "As", "As", "As", "As", "In", "In", "In", "In", "In", "In", "In", "Pt", "Pt", "Pt", "Pt", "Pt", "Pt", "Pt", "Pt", "Pt", "Pt", "Ge", "Ge", "Ge", "Ge", "Ge", "Ge", "Ge", "Ge", "Ge", "Ge", "Pt", "Pt", "Pt", "Pt", "Pt", "Pt", "Pt", "Pt", "Pt", "Pt", "Ge", "Ge", "Ge", "Ge", "Ge", "Ge", "Ge", "Ge", "Ge", "Ge", "Pt", "Pt", "Pt", "Pt", "Pt", "Pt", "Pt", "Pt", "Pt", "Pt", "Ge", "Ge", "Ge", "Ge", "Ge", "Ge", "Ge", "Ge", "Ge", "Ge", "Pt", "Pt", "Pt", "Pt", "Pt", "Pt", "Pt", "Pt", "Pt", "Pt"], "cartesian_positions_angstrom": [[-3.684, 3.882, -14.346], [-8.647, 8.806, -14.341], [-10.992, 11.433, -14.396], [-1.029, 1.531, -14.388], [-6.061, 6.54, -14.488], [-10.526, 14.433, -13.433], [-3.328, 6.842, -13.33], [-0.65, 4.35, -13.252], [-5.438, 9.858, -13.15], [-8.317, 11.703, -13.17], [-8.057, 14.187, -12.78], [-3.061, 9.32, -12.717], [-0.904, 6.909, -12.531], [1.774, 4.475, -12.731], [-5.966, 12.147, -12.189], [-2.8, 4.67, -12.137], [-7.635, 9.505, -12.152], [-10.506, 12.399, -12.051], [-0.121, 2.129, -12.1], [-5.472, 7.54, -12.284], [-8.738, 16.199, -11.363], [-3.619, 11.299, -11.243], [-1.071, 9.215, -10.919], [-6.149, 14.312, -10.509], [1.573, 6.477, -10.785], [-1.934, 6.043, -10.032], [-6.447, 10.662, -9.959], [-10.323, 14.081, -9.978], [-4.216, 6.191, -8.716], [-8.149, 14.482, -8.604], [-0.191, 2.105, -8.852], [-4.092, 10.512, -8.822], [-8.529, 10.449, -8.503], [0.164, 6.194, -8.56], [-8.307, 8.321, -7.297], [-8.341, 12.517, -7.143], [-4.105, 4.166, -7.253], [-4.167, 8.332, -7.388], [-0.034, 0.034, -7.379], [0.056, 4.053, -7.308], [-6.208, 12.446, -5.893], [-10.46, 12.488, -5.907], [-2.089, 8.306, -5.972], [-6.217, 8.325, -5.958], [2.105, 4.134, -5.931], [-2.027, 4.158, -5.919], [-6.231, 10.385, -4.323], [-10.385, 10.385, -4.323], [-2.077, 6.231, -4.323], [-6.231, 6.231, -4.323], [2.077, 2.077, -4.323], [-2.077, 2.077, -4.323], [-4.154, 10.385, -2.726], [-8.308, 10.385, -2.726], [0.0, 6.231, -2.726], [-4.154, 6.231, -2.726], [-8.308, 14.54, -2.726], [0.0, 2.077, -2.726], [-8.308, 8.308, -1.363], [-8.308, 12.462, -1.363], [-4.154, 4.154, -1.363], [-4.154, 8.308, -1.363], [0.0, 0.0, -1.363], [0.0, 4.154, -1.363], [-6.231, 12.462, 0.0], [-10.385, 12.462, 0.0], [-2.077, 8.308, 0.0], [-6.231, 8.308, 0.0], [2.077, 4.154, 0.0], [-2.077, 4.154, 0.0], [-6.231, 10.385, 1.597], [-10.385, 10.385, 1.597], [-2.077, 6.231, 1.597], [-6.231, 6.231, 1.597], [2.077, 2.077, 1.597], [-2.077, 2.077, 1.597], [-4.154, 10.385, 3.195], [-8.308, 10.385, 3.195], [0.0, 6.231, 3.195], [-4.154, 6.231, 3.195], [-8.308, 14.54, 3.195], [0.0, 2.077, 3.195], [-8.308, 8.308, 4.557], [-8.308, 12.462, 4.557], [-4.154, 4.154, 4.557], [-4.154, 8.308, 4.557], [0.0, 0.0, 4.557], [0.0, 4.154, 4.557], [-6.233, 12.458, 5.951], [-10.381, 12.46, 5.929], [-2.08, 8.298, 5.925], [-6.234, 8.326, 5.936], [2.082, 4.136, 5.915], [-2.077, 4.143, 5.901], [-2.056, 2.069, 7.488], [-2.092, 10.386, 7.5], [-2.068, 6.203, 7.506], [2.057, 2.071, 7.532], [-10.38, 10.396, 7.538], [-6.253, 10.387, 7.57], [-4.161, 6.168, 9.074], [0.032, 6.143, 9.075], [-8.318, 14.602, 9.118], [-0.023, 2.118, 9.132], [-4.144, 10.381, 9.151], [-8.331, 10.389, 9.203], [0.05, 8.203, 10.391], [-4.119, 8.241, 10.422], [-8.301, 12.545, 10.48], [4.037, 4.222, 10.499], [-4.164, 12.434, 10.579], [0.032, 4.154, 10.573], [-10.443, 12.648, 11.744], [-2.035, 8.026, 11.746], [-2.111, 4.177, 11.834], [-6.141, 8.247, 11.839], [-6.295, 12.488, 11.962], [2.077, 4.128, 12.043], [-5.866, 5.982, 13.152], [-10.59, 10.628, 13.308], [-2.127, 2.207, 13.568], [-2.241, 6.138, 13.668], [-10.37, 14.352, 13.739], [-5.335, 9.01, 14.219], [-7.386, 11.679, 14.269], [-8.075, 14.178, 15.336], [-0.129, 6.114, 15.368], [-4.39, 6.475, 15.376], [-2.916, 9.069, 15.404], [2.276, 3.996, 15.417], [-0.064, 2.306, 15.514], [-4.962, 11.318, 15.578], [-9.637, 11.599, 15.785], [-2.328, 4.243, 15.818], [-7.456, 9.524, 15.943], [-11.949, 12.447, 16.051], [-6.69, 7.176, 16.199], [-0.714, 8.318, 16.312], [-5.838, 13.423, 16.534], [1.863, 6.005, 16.738], [1.469, 3.057, 17.545], [-3.703, 7.982, 17.492], [-8.641, 13.141, 17.549], [-1.13, 5.526, 17.586], [-6.044, 10.603, 17.675], [-3.691, 5.479, 18.225], [-11.164, 13.007, 18.361], [-8.652, 10.545, 18.417], [-0.98, 3.083, 18.418], [-6.184, 8.055, 18.43], [-6.627, 12.64, 19.047], [-9.083, 15.057, 19.147], [0.986, 5.122, 19.064], [-1.621, 7.604, 18.962], [-4.069, 10.013, 19.089], [-8.259, 8.422, 19.747], [-10.717, 10.987, 19.762], [-0.698, 0.946, 19.791], [-3.214, 3.471, 19.681], [-5.713, 5.954, 19.679], [-7.87, 11.293, 20.761], [-10.364, 13.778, 20.791], [-0.35, 3.806, 20.773], [-2.88, 6.309, 20.66], [-5.4, 8.801, 20.772], [-5.334, 11.326, 21.519], [-7.821, 13.837, 21.533], [2.149, 3.86, 21.555], [-0.338, 6.319, 21.43], [-2.856, 8.835, 21.476], [-7.418, 9.257, 22.2], [-9.902, 11.755, 22.193], [0.074, 1.77, 22.204], [-2.455, 4.257, 22.081], [-4.927, 6.734, 22.086], [-5.762, 13.389, 22.898], [-8.268, 15.876, 22.96], [1.662, 5.904, 22.919], [-0.821, 8.338, 22.823], [-3.288, 10.853, 22.933], [-6.103, 10.502, 23.933], [-8.618, 13.052, 23.918], [1.36, 3.111, 23.938], [-1.231, 5.489, 23.849], [-3.639, 8.021, 23.862], [-8.609, 10.549, 24.62], [-11.163, 13.057, 24.674], [-1.142, 2.984, 24.626], [-3.784, 5.529, 24.502], [-6.119, 7.924, 24.648], [-6.485, 12.664, 25.236], [-9.079, 15.099, 25.323], [0.819, 5.178, 25.286], [-1.58, 7.554, 25.175], [-4.08, 9.994, 25.337]]}, "structure_relaxed_in_r2scan": {"lattice_angstrom": [[4.154, 4.154, 0.0], [-12.462, 12.462, 0.0], [2.895, -2.955, 40.413]], "species": ["Ge", "Ge", "Ge", "Ge", "Ge", "Ge", "Ge", "Ge", "Ge", "Ge", "Pt", "Pt", "Pt", "Pt", "Pt", "Pt", "Pt", "Pt", "Pt", "Pt", "Ge", "Ge", "In", "In", "In", "In", "In", "In", "As", "As", "As", "As", "As", "As", "Ga", "Ga", "Ga", "Ga", "Ga", "Ga", "As", "As", "As", "As", "As", "As", "In", "In", "In", "In", "In", "In", "As", "As", "As", "As", "As", "As", "Ga", "Ga", "Ga", "Ga", "Ga", "Ga", "As", "As", "As", "As", "As", "As", "In", "In", "In", "In", "In", "In", "As", "As", "As", "As", "As", "As", "Ga", "Ga", "Ga", "Ga", "Ga", "Ga", "As", "As", "As", "As", "As", "As", "In", "In", "In", "In", "In", "In", "As", "As", "As", "As", "As", "As", "Ga", "Ga", "Ga", "Ga", "Ga", "Ga", "As", "As", "As", "As", "As", "As", "In", "In", "In", "In", "In", "In", "In", "Pt", "Pt", "Pt", "Pt", "Pt", "Pt", "Pt", "Pt", "Pt", "Pt", "Ge", "Ge", "Ge", "Ge", "Ge", "Ge", "Ge", "Ge", "Ge", "Ge", "Pt", "Pt", "Pt", "Pt", "Pt", "Pt", "Pt", "Pt", "Pt", "Pt", "Ge", "Ge", "Ge", "Ge", "Ge", "Ge", "Ge", "Ge", "Ge", "Ge", "Pt", "Pt", "Pt", "Pt", "Pt", "Pt", "Pt", "Pt", "Pt", "Pt", "Ge", "Ge", "Ge", "Ge", "Ge", "Ge", "Ge", "Ge", "Ge", "Ge", "Pt", "Pt", "Pt", "Pt", "Pt", "Pt", "Pt", "Pt", "Pt", "Pt"], "cartesian_positions_angstrom": [[-3.65, 3.946, -14.385], [-8.668, 8.866, -14.343], [-11.035, 11.482, -14.387], [-1.092, 1.516, -14.422], [-6.11, 6.496, -14.507], [-10.535, 14.449, -13.406], [-3.273, 6.853, -13.359], [-0.656, 4.335, -13.297], [-5.488, 9.87, -13.136], [-8.313, 11.72, -13.182], [-8.056, 14.193, -12.764], [-3.115, 9.379, -12.673], [-0.81, 6.879, -12.52], [1.751, 4.491, -12.719], [-5.943, 12.178, -12.147], [-2.791, 4.684, -12.183], [-7.635, 9.494, -12.154], [-10.518, 12.39, -12.055], [-0.182, 2.12, -12.138], [-5.426, 7.503, -12.344], [-8.792, 16.186, -11.354], [-3.645, 11.338, -11.225], [-1.047, 9.185, -10.966], [-6.176, 14.364, -10.484], [1.587, 6.504, -10.761], [-1.912, 5.973, -10.048], [-6.462, 10.668, -9.957], [-10.29, 14.012, -9.961], [-4.215, 6.195, -8.734], [-8.139, 14.461, -8.563], [-0.168, 2.102, -8.856], [-4.106, 10.507, -8.812], [-8.541, 10.448, -8.49], [0.169, 6.193, -8.54], [-8.309, 8.319, -7.286], [-8.341, 12.503, -7.117], [-4.112, 4.178, -7.256], [-4.171, 8.328, -7.396], [-0.034, 0.031, -7.386], [0.056, 4.047, -7.306], [-6.208, 12.443, -5.88], [-10.467, 12.484, -5.896], [-2.097, 8.305, -5.97], [-6.214, 8.326, -5.952], [2.102, 4.135, -5.926], [-2.027, 4.159, -5.919], [-6.231, 10.385, -4.323], [-10.385, 10.385, -4.323], [-2.077, 6.231, -4.323], [-6.231, 6.231, -4.323], [2.077, 2.077, -4.323], [-2.077, 2.077, -4.323], [-4.154, 10.385, -2.726], [-8.308, 10.385, -2.726], [0.0, 6.231, -2.726], [-4.154, 6.231, -2.726], [-8.308, 14.54, -2.726], [0.0, 2.077, -2.726], [-8.308, 8.308, -1.363], [-8.308, 12.462, -1.363], [-4.154, 4.154, -1.363], [-4.154, 8.308, -1.363], [0.0, 0.0, -1.363], [0.0, 4.154, -1.363], [-6.231, 12.462, 0.0], [-10.385, 12.462, 0.0], [-2.077, 8.308, 0.0], [-6.231, 8.308, 0.0], [2.077, 4.154, 0.0], [-2.077, 4.154, 0.0], [-6.231, 10.385, 1.597], [-10.385, 10.385, 1.597], [-2.077, 6.231, 1.597], [-6.231, 6.231, 1.597], [2.077, 2.077, 1.597], [-2.077, 2.077, 1.597], [-4.154, 10.385, 3.195], [-8.308, 10.385, 3.195], [0.0, 6.231, 3.195], [-4.154, 6.231, 3.195], [-8.308, 14.54, 3.195], [0.0, 2.077, 3.195], [-8.308, 8.308, 4.557], [-8.308, 12.462, 4.557], [-4.154, 4.154, 4.557], [-4.154, 8.308, 4.557], [0.0, 0.0, 4.557], [0.0, 4.154, 4.557], [-6.234, 12.459, 5.947], [-10.381, 12.462, 5.924], [-2.08, 8.298, 5.918], [-6.233, 8.327, 5.931], [2.083, 4.132, 5.915], [-2.077, 4.143, 5.894], [-2.045, 2.07, 7.487], [-2.084, 10.386, 7.501], [-2.062, 6.202, 7.5], [2.063, 2.065, 7.544], [-10.382, 10.398, 7.542], [-6.244, 10.386, 7.575], [-4.15, 6.167, 9.068], [0.037, 6.14, 9.06], [-8.315, 14.599, 9.129], [-0.02, 2.11, 9.138], [-4.131, 10.373, 9.153], [-8.329, 10.381, 9.198], [0.06, 8.2, 10.378], [-4.092, 8.231, 10.435], [-8.295, 12.531, 10.486], [4.03, 4.216, 10.524], [-4.151, 12.428, 10.573], [0.033, 4.157, 10.576], [-10.441, 12.644, 11.747], [-2.001, 8.011, 11.751], [-2.106, 4.165, 11.812], [-6.129, 8.26, 11.842], [-6.276, 12.451, 11.964], [2.059, 4.135, 12.059], [-5.905, 5.993, 13.16], [-10.622, 10.6, 13.291], [-2.12, 2.236, 13.603], [-2.235, 6.09, 13.666], [-10.381, 14.34, 13.758], [-5.274, 9.026, 14.219], [-7.4, 11.614, 14.254], [-8.065, 14.089, 15.326], [-0.168, 6.213, 15.428], [-4.376, 6.536, 15.403], [-2.852, 9.056, 15.409], [2.21, 4.028, 15.396], [-0.042, 2.197, 15.587], [-4.987, 11.338, 15.629], [-9.662, 11.591, 15.754], [-2.29, 4.243, 15.81], [-7.409, 9.48, 15.926], [-12.008, 12.322, 16.018], [-6.692, 7.161, 16.189], [-0.682, 8.38, 16.419], [-5.838, 13.432, 16.6], [1.824, 6.008, 16.756], [1.407, 3.07, 17.539], [-3.649, 8.02, 17.526], [-8.628, 13.112, 17.554], [-1.147, 5.572, 17.613], [-6.093, 10.576, 17.698], [-3.667, 5.527, 18.257], [-11.171, 12.969, 18.278], [-8.641, 10.573, 18.377], [-1.046, 3.136, 18.372], [-6.178, 8.021, 18.412], [-6.602, 12.626, 19.054], [-9.126, 15.061, 19.081], [0.959, 5.125, 19.067], [-1.61, 7.599, 19.037], [-4.114, 10.019, 19.07], [-8.234, 8.459, 19.728], [-10.72, 10.988, 19.731], [-0.702, 0.977, 19.719], [-3.216, 3.498, 19.7], [-5.724, 5.948, 19.69], [-7.876, 11.303, 20.739], [-10.363, 13.802, 20.748], [-0.371, 3.82, 20.741], [-2.904, 6.316, 20.685], [-5.401, 8.805, 20.77], [-5.323, 11.359, 21.485], [-7.816, 13.849, 21.496], [2.152, 3.884, 21.509], [-0.324, 6.346, 21.445], [-2.87, 8.852, 21.479], [-7.407, 9.291, 22.172], [-9.891, 11.788, 22.142], [0.078, 1.793, 22.136], [-2.425, 4.292, 22.085], [-4.934, 6.757, 22.102], [-5.763, 13.411, 22.851], [-8.282, 15.879, 22.899], [1.673, 5.905, 22.884], [-0.822, 8.369, 22.809], [-3.299, 10.88, 22.902], [-6.106, 10.534, 23.888], [-8.606, 13.081, 23.894], [1.348, 3.101, 23.876], [-1.183, 5.539, 23.852], [-3.662, 8.045, 23.857], [-8.635, 10.551, 24.565], [-11.151, 13.026, 24.582], [-1.166, 3.026, 24.547], [-3.775, 5.518, 24.505], [-6.156, 7.979, 24.618], [-6.482, 12.644, 25.202], [-9.108, 15.143, 25.303], [0.881, 5.157, 25.286], [-1.612, 7.592, 25.174], [-4.079, 10.049, 25.293]]}}], "notes_on_the_results": {"notes": ["at electron barriers under 0.17 eV the Fermi level is inside r²SCAN's own conduction band, whose electrons may hold the barrier up", "the search could add or remove atoms at the chemical potentials given, as if from a reservoir, and the interface energy includes what that gained; had the two crystals been their only source, with pure elements left over or the alloy's proportions shifted, the same cells would give 1.20 J/m², or less if those elements reacted in turn", "along (001) this ordered alloy is a stack of pure planes, and the search tried only three of each face's four endings, so which parent compound's layer meets the contact, and a surplus of up to a plane, may come from that limit or from only a slight preference", "the calculated gap is 0.2 to 0.4 eV narrower than the measured one"]}, "run_times": ["structure search with the learned potential PET-MAD, 6 runs (119 to 218 atoms): 753 to 1,242 s each on 16 vCPUs (AMD EPYC).", "r²SCAN relaxation in our DFT code, 2 runs (132 to 138 atoms): 224 to 286 s each on 16 vCPUs (AMD EPYC).", "r²SCAN single point in our DFT code (138 atoms): 631 s on 16 vCPUs (AMD EPYC).", "r²SCAN single point in our DFT code, 3 runs (132 to 218 atoms): 133 to 236 s each on 60 vCPUs (AMD EPYC, Intel Xeon).", "r²SCAN relaxation in our DFT code, 2 runs (195 to 218 atoms): 521 to 636 s each on 60 vCPUs (Intel Xeon)."]}